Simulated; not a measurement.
{"formula": "V2Co3Ga", "space_group": "Cmmm", "property": "plasma frequency and Fermi velocity", "method": {"name": "r²SCAN", "program": "The DFT code and BoltzTraP2 26.3.1", "known_error": "In our tests on 28 metals, its plasma frequencies missed the measured ones by 13% in the median and were mostly too high, most of all in the magnets Fe and FeSn, at 1.7 and 2.6 times the measured."}, "notes": ["BoltzTraP2 interpolated the bands from 648 irreducible k-points. The sums over the Fermi surface are at 300 K, without spin–orbit coupling. The plasma frequency is Drude's, unscreened. All electrons are taken to have one mean free path λ, which isn't calculated. Correlations that make electrons heavier are left out.", "These are the figures of the magnetic order that is given, and can change much with that order.", "The remaining notes are on the crystal's structure and ground state.", "r²SCAN puts the magnetic metals Cr, Fe and Co too low in energy beside many of their compounds, so one that has been made can seem unstable, most of all where that element is among its competing phases.", "r²SCAN can give a metal moments that are too large, or that the real one lacks, and can choose the wrong order."], "caution": "The crystal's structure or ground state is in some doubt; see the notes after the results.", "values": {"plasma_frequency_eV": 1.76, "rms_fermi_velocity_1e5_m_per_s": 2.04, "resistivity_times_mean_free_path_1e-16_ohm_m2": 37.8, "lowest_plasma_frequency_eV": 0.7, "highest_plasma_frequency_eV": 2.14, "resistivity_times_mean_free_path_along_best_axis_1e-16_ohm_m2": 25.8, "resistivity_times_mean_free_path_along_worst_axis_1e-16_ohm_m2": 135}, "structure": {"cell": {"a": 4.111, "b": 12.053, "c": 2.904}, "sites": [["V", "4i", 0, 0.3357, 0], ["Co", "2c", 0.5, 0, 0.5], ["Co", "4j", 0, 0.1748, 0.5], ["Ga", "2a", 0, 0, 0]], "relaxed_in": "r²SCAN", "starting_structure": "a calculated one from the Alexandria database"}, "ground_state": {"method": "r²SCAN", "program": "dft", "energy_above_hull_meV_per_atom": 66, "magnetic_order": "antiferromagnetic", "kind_of_order_is_decided_in_this_method": false}, "notes_on_the_results": {"notes": ["The plasma frequency is 2.14 eV along c, 2.05 along a and 0.70 along b, with a root mean square of 1.76. On their own k-mesh, these sums have 0.34 states per eV and atom at the Fermi level.", "The resistivity times λ is 25.8 × 10⁻¹⁶ Ω m² along c, 30.1 along a and 135 along b, with a harmonic mean of 37.8.", "The remaining notes are on the crystal's structure and ground state.", "The magnetic order is undecided, since the lowest states are too close to rank with confidence."]}, "run_times": {"this_property": ["r²SCAN single point with band energies, 6 runs (12 atoms, 594 k-points, spin-polarised): from 17 s (bands at 104 k-points) to 60 s (bands at 320 k-points) on 16 vCPUs, summing to 3.9 min.", "BoltzTraP2, band interpolation and Boltzmann transport, 3 runs (12 atoms): from 5 s (12 bands, 104 irreducible k-points) to 8 s (16 bands, 648 irreducible k-points) on 4 vCPUs (AMD EPYC), summing to 20 s.", "Together these used 63 vCPU-minutes."]}}